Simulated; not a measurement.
{"formula": "C18H14N2O3", "space_group": "P-1", "property": "spin–orbit splittings at the band edges", "method": {"name": "r²SCAN with spin–orbit coupling", "program": "dft", "known_error": "In our tests on 11 semiconductors with no atom heavier than tellurium, r²SCAN's split-off energies were typically 5% under the measured ones (in Carrier and Wei, arXiv:cond-mat/0403409), while its gaps are usually too narrow, and its spin splittings have had only one test against measurement (Sakano et al., arXiv:1205.3005)."}, "notes": ["The bands, and so the gap, were made self-consistent with spin–orbit coupling, with no atom moved.", "The crystal has an inversion, which with time reversal keeps every level twofold, so no band's spins are split.", "Coordinates of k are in the reciprocal axes of the conventional cell.", "The remaining notes are on the crystal's structure and ground state.", "In a crystal of molecules, the gap in r²SCAN+rVV10 was typically 35 to 45% narrower than by G₀W₀ in our tests."], "structure": {"cell": {"a": 7.612, "b": 8.491, "c": 10.831, "alpha": 103.88, "beta": 94.31, "gamma": 94.51}, "sites": [["C", "2i", -0.0011, 0.4708, 0.2643], ["C", "2i", 0.0393, 0.6349, 0.3242], ["C", "2i", 0.0598, 0.1763, 0.2444], ["C", "2i", 0.0883, 0.3533, 0.3066], ["C", "2i", 0.1684, 0.686, 0.4278], ["C", "2i", 0.1872, 0.3666, 0.9857], ["C", "2i", 0.2094, 0.8631, 0.4923], ["C", "2i", 0.2187, 0.404, 0.4097], ["C", "2i", 0.2576, 0.5678, 0.4694], ["C", "2i", 0.2644, 0.091, 0.9672], ["C", "2i", 0.2972, 0.2657, 0.0247], ["C", "2i", 0.3365, 0.603, 0.1182], ["C", "2i", 0.3434, 0.7717, 0.1586], ["C", "2i", 0.4011, 0.2335, 0.6972], ["C", "2i", 0.4109, 0.4011, 0.7382], ["C", "2i", 0.4475, 0.3349, 0.1183], ["C", "2i", 0.4578, 0.5124, 0.1668], ["C", "2i", 0.4765, 0.8534, 0.2506], ["H", "2i", 0.0278, 0.2733, 0.7101], ["H", "2i", 0.0996, 0.5651, 0.8175], ["H", "2i", 0.075, 0.3218, 0.9153], ["H", "2i", 0.1215, 0.9001, 0.5675], ["H", "2i", 0.1957, 0.8059, 0.8375], ["H", "2i", 0.1917, 0.9388, 0.4246], ["H", "2i", 0.243, 0.8366, 0.1215], ["H", "2i", 0.2895, 0.3121, 0.4407], ["H", "2i", 0.2982, 0.169, 0.6239], ["H", "2i", 0.318, 0.4696, 0.6979], ["H", "2i", 0.3452, 0.8879, 0.5372], ["H", "2i", 0.3635, 0.0124, 0.9876], ["H", "2i", 0.3597, 0.6062, 0.5491], ["H", "2i", 0.4819, 0.985, 0.2818], ["O", "2i", 0.1687, 0.0832, 0.2624], ["O", "2i", 0.2021, 0.5283, 0.0273], ["O", "2i", 0.4407, 0.7483, 0.8468], ["N", "2i", 0.0941, 0.8775, 0.8349], ["N", "2i", 0.1214, 0.0382, 0.8932]], "relaxed_in": "r²SCAN+rVV10", "starting_structure": "a measured one from the Crystallography Open Database"}, "values": {"r²SCAN_gap_without_the_coupling_eV": 2.68, "r²SCAN_gap_with_the_coupling_eV": 2.68, "valence_top_at": "near k = (0.08, 0.5, −0.33)", "conduction_bottom_at": "zone-boundary point k = (0.5, 0, 0)", "valence_spin_splitting_meV": 0, "valence_spin_splitting_coefficient_α_eV_Å": 0, "conduction_spin_splitting_meV": 0, "conduction_spin_splitting_coefficient_α_eV_Å": 0}, "ground_state": {"method": "r²SCAN+rVV10", "program": "dft", "energy_above_hull_meV_per_atom": 240, "magnetic_order": "none"}, "notes_on_the_results": {"notes": ["Without the coupling, the conduction edge at the zone-boundary point k = (0.5, 0, 0) has three levels within 186 meV. With it, the second pair of levels there lies 135 meV higher than the first, and the third 186 meV higher. The closest fit to one threefold level has a split-off energy of under 1 meV. That doesn't count as a value, since unrelated levels can fit so small an energy by chance.", "Without the coupling, the valence edge isn't a threefold level that lies clear of the other bands, so it gets no split-off energy."]}, "run_times": {"this_property": ["r²SCAN single point, 2 runs (74 atoms): 9 s (18 k-points) and 36 s (72 k-points) on 16 vCPUs (Intel Xeon).", "r²SCAN single point with band energies, 2 runs (74 atoms, 18 k-points): 38 s (bands at 46 k-points) and 54 s (bands at 96 k-points) on 16 vCPUs (Intel Xeon).", "r²SCAN+SOC single point with band energies (74 atoms, 18 k-points, with a search for the band edges over many further k-points): 42 s on 16 vCPUs (Intel Xeon).", "Together these used 48 vCPU-minutes."]}}